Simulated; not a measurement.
{"formula": "Co3O4", "space_group": "Fd-3m", "property": "Bader charges", "method": {"name": "r²SCAN+U (U = 2.3 eV on Co), with Bader's analysis of the density", "program": "our DFT code", "known_error": "In our tests on over 100 crystals, our DFT code's and VASP's mean charges of an element differed by 0.01 e in the median, and by about 0.3 e at most, in perchlorates, where our DFT code's match a calculation with all the electrons."}, "notes": ["Sites are numbered by element in the order of the structure's list, and are given only where an element's atoms differ by 0.05 e or more.", "A Bader charge is not an oxidation state: in a salt it's usually smaller, and in an alloy it also counts how the atoms share the space.", "Our own script averages the atoms' charges, and gives any maximum of the density on a bond between two like atoms of a non-metal or metalloid to those atoms.", "The remaining notes are on the crystal's structure and ground state.", "In our tests on oxides, the gap in r²SCAN with a U missed measured ones by 0.5 eV on average, and was about as often too wide as too narrow.", "r²SCAN+U can choose the wrong magnetic order, or give one to a crystal that really has none."], "structure": {"origin_choice": 2, "cell": {"a": 8.085}, "sites": [["Co", "8a", 0.125, 0.125, 0.125], ["Co", "16d", 0.5, 0.5, 0.5], ["O", "32e", 0.2639, 0.2639, 0.2639]], "relaxed_in": "r²SCAN+U (U = 2.3 eV on Co)", "starting_structure": "a calculated one from the Materials Project"}, "values": {"mean_charges_e": {"Co": 1.47, "O": -1.1}, "charges_of_unlike_sites_e": {"Co1": 1.38, "Co2": 1.51}, "mean_basin_volumes_Å3": {"Co": 8.3, "O": 10.2}}, "ground_state": {"method": "r²SCAN+U", "program": "our DFT code", "energy_above_hull_meV_per_atom": 0, "magnetic_order": "antiferromagnetic"}, "notes_on_the_results": {"notes": ["The remaining notes are on the crystal's structure and ground state.", "The crystal's relaxation began in space group Imma with 14 atoms in the primitive cell, and ended within 0.03 Å of the higher symmetry of space group Fd-3m."]}, "run_times": {"this_property": ["Our DFT code, r²SCAN+U single point with Bader charges (28 atoms, 256 k-points, spin-polarised): 66 s on 16 vCPUs (AMD EPYC)."]}}